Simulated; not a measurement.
{"formula": "Ga2Te3", "space_group": "Imm2", "property": "second-order optical susceptibility", "method": {"name": "r²SCAN perturbation theory to third order, for the electrons at low frequency with the ions held, on the structure from r²SCAN+rVV10", "program": "The DFT code, with our own scripts for the figures over directions", "known_error": "In our tests on CdTe, ZnGeP₂, GaAs and ZnO, whose gaps in r²SCAN are under 1.5 eV, the largest entries were 1.2, 1.2, 1.35 and 3.2 times those measured with infrared light (ZnO's by Zu et al., arXiv:2304.14532), and a smaller entry was far rougher."}, "notes": ["The response has local fields but no excitons, and keeps r²SCAN's own gap, which is about 0.5 eV on its k-mesh, though a mesh can miss the band edges.", "d is half of χ⁽²⁾, in Voigt's notation with x, y and z along a, b and c. Symmetry, and Kleinman's at low frequency, gives the entries that aren't listed, and all change sign in the inverted crystal.", "A powder's d is Kurtz and Perry's root mean square over orientations, which ignores phase matching. The largest d is a size, without its sign.", "The values leave out spin–orbit coupling.", "The remaining notes are on the crystal's structure and ground state.", "Without spin–orbit coupling, a narrow gap in r²SCAN+rVV10 of a compound of Sb, Te, Hg or Tl can be too wide as well as too narrow."], "structure": {"cell": {"a": 4.155, "b": 12.533, "c": 6.013}, "sites": [["Ga", "4d", 0, 0.1613, 0], ["Te", "2a", 0, 0, 0.2603], ["Te", "4d", 0, 0.3439, 0.2208]], "relaxed_in": "r²SCAN+rVV10", "starting_structure": "a calculated one from the Materials Project"}, "values": {"powder_d_pm_per_V": 166, "largest_d_with_pump_and_harmonic_polarised_alike_pm_per_V": 293, "light_polarised_for_that_d": "at θ = 52° from z and φ = 0° from x", "d_pm_per_V": {"d31": -235, "d33": -97.0, "d32": 93.3}, "refractive_indices_for_light_polarised": {"along a": 3.122, "along b": 3.103, "along c": 3.098}, "miller_ratio_pm_per_V": 0.256}, "ground_state": {"method": "r²SCAN+rVV10", "program": "dft", "energy_above_hull_meV_per_atom": 11, "magnetic_order": "none"}, "notes_on_the_results": {"notes": ["Miller's ratio is the powder's d over the cube of the mean linear susceptibility. The run bounds its own numerical error at 0.15 pm/V in an entry of d.", "The remaining notes are on the crystal's structure and ground state.", "The crystal lies 11 meV per atom above another structure of this formula, one from the Materials Project in space group Cc."]}, "run_times": {"this_property": ["r²SCAN DFPT Raman tensors and χ⁽²⁾ with their ground state (5 atoms, 72 k-points, 576-point k-mesh for the density and further k-points of its own for the field's response): 8.3 min on 16 vCPUs (AMD EPYC)."]}}